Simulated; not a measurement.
{"property": "binding of a point defect to a dislocation", "host": "C", "host_structure": "diamond-cubic", "dislocation": "30° Shockley partial", "burgers_vector": "1/6⟨112⟩, 1.45 Å long", "line": "⟨110⟩", "glide_plane": "{111}", "form": "glide set, with its core atoms paired along the line", "defect": "C vacancy", "series": ["Substitutes for C, and its vacancy, at the 30° Shockley partial in diamond, by defect", "C vacancy at the dislocations of diamond, by dislocation", "A vacancy at the 30° Shockley partial in diamond-cubic elements, by host"], "definition": "The defect's energy in the perfect crystal less that at its best place found at the core, each over the same cell without it, so that a positive value means attraction. The defect is defined by the atoms added and removed, and may take any shape. The main value has the Fermi level at the middle of each method's own gap, and on each side the charge that HSE06 makes stable there, among those found. The cores' own bands keep their filling.", "cell": "A periodic cell of 576 atoms, 10.1 Å long along the line, has two straight dislocations of opposite sign, joined by a ribbon of intrinsic stacking fault. Each lies 11 Å from the nearest other, and the cell was strained to cancel its mean stress, except along the line. One dislocation takes the defect.", "method": "Plane-wave PAW DFT in our DFT code, at 0 K, with no vibrations or spin–orbit coupling. Every run has a cutoff of 330 eV (the middle of its fade, and below the program's default for many elements) and Gaussian smearing of 0.01 eV. r²SCAN relaxed the structures, at its own lattice. The values in HSE06 and a dielectric-dependent r²SCAN hybrid (17.3% exact exchange, which is 1/ε∞ in r²SCAN) are single points on those. Each supercell's energy follows our DFT code's search for lower electronic states, magnetic ones included. The reference is a perfect supercell of 576 atoms with the same length along the line. Forces are under 0.02 eV/Å, at the k-point (¼, ¼, ¼). Charged cells have Kumagai and Oba's correction, with r²SCAN's static permittivity (a mean of 5.8), and the two cells are aligned by the potential at the atoms farthest from the cores. A charge counts only where our own test finds its carriers bound to the defect, and not spread through the cell or along a core. A carrier that only a hybrid's own relaxation would trap is missed.", "search": "At the core the learned potential PET-MAD made 79 relaxations, from unlike sites and from random leaps. At each charge of the main search another learned potential relaxed 59 starts. DFT relaxed 16 structures: the lowest of those and some sites picked for their strain or bonding, and at other charges its own lowest. The perfect crystal was searched likewise, with 6 in DFT.", "known_errors": "This kind of calculation missed its small check against measurements. In Si, r²SCAN binds neutral O 44% and neutral B 90% more strongly than measured, and neutral Au 53% more weakly, though measurements average over sites. A weaker check of sites, mostly against images of nitride alloys, passed with 9 of 10: in eight cases in GaN, AlN and diamond (four from one experiment) r²SCAN puts the solute on the observed side of the core, as its size alone would, and in GaN it picks the dislocation that gathers more Al, but not the one that gathers more Mg. Binding energies in other hosts, and the charge levels, are unchecked. In 15 repeats, a cell with 1.8 times the atoms changed r²SCAN's binding by 0.025 eV (3%) on average, and by up to 0.08 eV (20%) for a charged dopant in GaAs. In 5, a longer line changed it by 0.016 eV (1%) on average. In 29 random cases, two searches from different seeds, one twice as wide and neither with exchanges of atoms, gave main values within 0.05 eV in 25. For a vacancy and an interstitial in SiC they differed by 0.6 and 0.7 eV (19 and 66%). In 6 cases the energy at some charge differed by over 0.1 eV, so the other charges and the levels are less sure. On 67 bindings in 14 semiconductors, r²SCAN in VASP differed by 0.024 eV (2%) on average, and at most by 0.18 eV (43%), for Cu in InP. That leaves out five in which VASP ended in another spin state, and those in which it gave no value. In 58 tests of r²SCAN, PBEsol and RPBE on small cells, these settings gave forces within 0.5% of those at 600 eV with the default cores.", "charge": {"at_the_core": -1, "in_the_perfect_crystal": -1}, "binding_energy_eV": {"r²SCAN": 2.23, "HSE06": 2.18, "dielectric-dependent r²SCAN hybrid": 2.22}, "agreement": "All find attraction. They span 0.05 eV, or 2% of their mean size.", "by_charge": {"+2": {"r²SCAN at the core": "3 C at 1.46–1.72 Å from the defect's middle, 0.0 μB, but not stable while the clean core is neutral, so the core itself may hold these carriers", "r²SCAN in the perfect crystal": "4 C at 1.69 Å from the defect's middle, 0.0 μB, and metastable, as freeing carriers to a band gains 0.10 eV"}, "+1": {"r²SCAN at the core": "3 C at 1.50–1.70 Å from the defect's middle, 1.0 μB", "r²SCAN in the perfect crystal": "4 C at 1.67–1.68 Å from the defect's middle, 1.0 μB", "binding_eV": {"r²SCAN": 2.41, "HSE06": 2.4}}, "0": {"r²SCAN at the core": "3 C at 1.49–1.70 Å from the defect's middle, 0.0 μB", "r²SCAN in the perfect crystal": "4 C at 1.66 Å from the defect's middle, 0.0 μB", "binding_eV": {"r²SCAN": 2.4, "HSE06": 2.4}}, "−1": {"r²SCAN at the core": "3 C at 1.46–1.69 Å from the defect's middle, 1.0 μB", "r²SCAN in the perfect crystal": "4 C at 1.64 Å from the defect's middle, 3.0 μB", "binding_eV": {"r²SCAN": 2.23, "HSE06": 2.18}}, "−2": {"r²SCAN at the core": "3 C at 1.48–1.69 Å from the defect's middle, 2.0 μB", "r²SCAN in the perfect crystal": "4 C at 1.63–1.64 Å from the defect's middle, 2.0 μB", "binding_eV": {"r²SCAN": 2.91, "HSE06": 2.9}}, "−3": {"r²SCAN at the core": "3 C at 1.55–1.68 Å from the defect's middle, 1.0 μB, but not stable while the clean core is neutral, so the core itself may hold these carriers", "r²SCAN in the perfect crystal": "4 C at 1.63–1.66 Å from the defect's middle, 1.0 μB, and metastable, as freeing carriers to a band gains 0.56 eV"}}, "charge_levels": {"about": "Transitions between the charges that count, in eV above the perfect crystal's valence edge, so with no shallow, hydrogen-like ones. HSE06 has only the charges that r²SCAN makes stable in or near its gap, at the core or in the crystal. The core's are given only within the window in which the clean core stays neutral, as judged by the clean array's bands and by opening a bond to trap two carriers. Here it's narrowed by a deeper trap, which separate runs found by relaxing a guest's charged form without the guest.", "r²SCAN": {"crystal's_gap": 4.38, "in_the_perfect_crystal": {"+1/0": 0.39, "0/−1": 1.81, "−1/−2": 4.19}, "window": [0.07, 3.77], "at_the_core": {"+1/0": 0.4, "0/−1": 1.99, "−1/−2": 3.51}, "binding_eV_with_the_Fermi_level_at_the_window's_ends": [2.41, 2.49]}, "HSE06": {"crystal's_gap": 5.29, "in_the_perfect_crystal": {"+2/+1": 0.24, "+1/0": 0.75, "0/−1": 2.27, "−1/−2": 4.81}, "window": [0.07, 4.58], "at_the_core": {"+1/0": 0.75, "0/−1": 2.49, "−1/−2": 4.08}, "binding_eV_with_the_Fermi_level_at_the_window's_ends": [2.23, 2.67]}}, "by_place": {"about": "r²SCAN's binding at each unlike place that it relaxed, with the charge 0 there and in the perfect crystal.", "columns": ["x from the core's middle (Å)", "y", "the clean site's volume (% over the crystal's)", "nearest atoms", "binding (eV)"], "rows": [[0.1, 0.9, 4.5, "3 C at 1.49–1.70 Å from the defect's middle", 2.4], [0.1, 0.9, 5.1, "3 C at 1.49–1.72 Å from the defect's middle", 2.4], [2.2, 0.7, -2.7, "2 C at 1.45–1.63 Å from the defect's middle", 2.3], [5.2, 6.4, 0.0, "4 C at 1.65–1.67 Å from the defect's middle", 0.03, "between the dislocations"]]}, "structures_in_r²SCAN": {"about": "Of the main states. Atoms are given in Å from the middle of the defect, with z along the line, and at the core y normal to {111}. The crystal's nearest neighbours are 1.54 Å apart.", "clean_core": {"period_ang": 5.03, "in_5.03_ang_of_line": {"rings_of_3_4_5_or_7_atoms": {"5": 3}, "atoms_without_their_four_usual_neighbours": {}}, "shortest_and_longest_bonds_ang": {"C–C": [1.47, 1.71]}, "least_and_greatest_bond_angle_deg": [91, 125]}, "at_the_core": {"ang_from_the_core's_middle": 0.9, "side": "the extra half-plane's (compressed)", "clean_site's_Voronoi_volume_percent_over_the_crystal's": 5.1, "clean_site's_neighbours": {"C": 4}, "electron's_potential_energy_at_the_clean_site_over_the_far_atoms'_eV": 0.08, "nearest_atoms": "3 C at 1.46–1.69 Å from the defect's middle", "ang_off_its_site": 0.0, "host_atoms_that_moved_over_0.3_bonds": 0, "moment_added_to_the_cell_muB": 1.0, "charge_correction_eV": 0.2, "atoms": ["C -1.30 -0.65 -0.09", "C 0.03 1.52 -0.40", "C 1.38 -0.67 -0.72", "C 0.01 -0.01 2.10", "C 2.03 -0.14 0.58", "C -0.69 1.95 0.88", "C 1.29 -0.66 1.83", "C -2.05 -0.15 1.10", "C -1.94 -0.13 -1.41", "C -1.12 -2.16 0.06", "C 1.44 1.95 -0.49", "C 0.03 1.45 2.12", "C -0.67 1.93 -1.62", "C 1.17 -2.18 -0.89", "C 2.14 1.42 0.71", "C -2.10 1.40 1.01"]}, "in_the_perfect_crystal": {"nearest_atoms": "4 C at 1.64 Å from the defect's middle", "moment_added_to_the_cell_muB": 3.0, "charge_correction_eV": 0.2, "atoms": ["C -0.78 0.55 -1.34", "C -0.78 0.55 1.34", "C 0.00 -1.64 0.00", "C 1.55 0.55 0.00", "C -0.01 0.00 -2.50", "C -0.01 0.00 2.50", "C -1.44 -2.05 0.00", "C -2.17 0.00 -1.26", "C -0.73 2.04 -1.26", "C 1.45 2.04 0.00", "C 0.72 -2.05 -1.25", "C 2.17 0.00 -1.25", "C -0.73 2.04 1.26", "C -2.17 0.00 1.26", "C 2.17 0.00 1.25", "C 0.72 -2.05 1.25"]}}, "run_times": ["r²SCAN relaxation of the host alone in the dipole's cell, with a search for lower electronic states, in our DFT code (576 atoms): 303 s on 8 vCPUs (AMD EPYC).", "a search of a defect's sites and shapes, with the learned potential PET-MAD, 2 runs (576 atoms): 398 to 565 s each on 16 vCPUs (AMD EPYC).", "r²SCAN relaxation of the defect in the dipole's cell, with a search for lower electronic states, in our DFT code, 16 runs (575 atoms): 21 to 82 s each on one H100.", "relaxations with a learned potential, and not DFT, 12 runs (575 atoms): 7 to 16 s each on one shared H100.", "HSE06 single point of the defect in the dipole's cell, with a search for lower electronic states, in our DFT code, 6 runs (575 atoms): 24 to 33 s each on one H100.", "HSE06 single point of the host alone in the dipole's cell, with a search for lower electronic states, in our DFT code (576 atoms): 27 s on one H200.", "r²SCAN relaxation of carriers that the clean core traps, in the dipole's cell, with a search for lower electronic states, in our DFT code, 2 runs (576 atoms): 332 to 744 s each on 8 vCPUs (AMD EPYC).", "dielectric-dependent r²SCAN hybrid single point of the defect in the dipole's cell, with a search for lower electronic states, in our DFT code (575 atoms): 28 s on one H100.", "dielectric-dependent r²SCAN hybrid single point of the host alone in the dipole's cell, with a search for lower electronic states, in our DFT code (576 atoms): 30 s on one H200.", "r²SCAN relaxation of the host alone in the perfect supercell, with a search for lower electronic states, in our DFT code (576 atoms): 261 s on 8 vCPUs (AMD EPYC).", "r²SCAN relaxation of the defect in the perfect supercell, with a search for lower electronic states, in our DFT code, 6 runs (575 atoms): 537 to 4,479 s each on 8 vCPUs (AMD EPYC).", "HSE06 single point of the defect in the perfect supercell, with a search for lower electronic states, in our DFT code, 4 runs (575 atoms): 24 to 37 s each on one H200.", "HSE06 single point of the host alone in the perfect supercell, with a search for lower electronic states, in our DFT code (576 atoms): 25 s on one H200.", "HSE06 single point of the defect in the perfect supercell, with a search for lower electronic states, in our DFT code, 2 runs (575 atoms): 26 to 32 s each on one H100.", "dielectric-dependent r²SCAN hybrid single point of the defect in the perfect supercell, with a search for lower electronic states, in our DFT code (575 atoms): 36 s on one H100.", "dielectric-dependent r²SCAN hybrid single point of the host alone in the perfect supercell, with a search for lower electronic states, in our DFT code (576 atoms): 42 s on one H200."]}